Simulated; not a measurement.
{"formula": "MnPd7Sb2", "space_group": "I4/mmm", "property": "optical response and colour of a metal", "method": {"name": "r²SCAN", "program": "dft", "known_error": "In our tests on 21 metals, its reflectance near 633 nm missed the measured one by 4 percentage points in the median, but by 19 to 28 in copper, TiN and AuAl₂, and in an earlier test by 38 in VN."}, "notes": ["The spectrum is that of independent particles, without local fields or spin–orbit coupling. The free electrons' damping isn't calculated, but taken as 0.1 eV. The transitions between bands are smeared by 0.1 eV, and their lifetimes, which would smooth peaks and dips, are left out.", "A reflectance is a flat surface's at normal incidence, and the colour is that of its mirror reflection in daylight. They and ε are means over polarisations. The film is free-standing and has that mean ε, and the sunlight is AM1.5G. The sphere is far smaller than the wavelength, and a value for a range is a mean over photon energy.", "These are the figures of the magnetic order that is given, and can change much with that order. The plasma energy and colour can be far off if the moments are false.", "The lowest plasmon is taken as the first energy at which ε₁ rises through zero with an ε₂ under 2, or under 5 if that zero is sharp.", "The remaining notes are on the crystal's structure and ground state.", "r²SCAN can give a metal moments that are too large, or that the real one lacks, and can choose the wrong order."], "caution": "The crystal's structure or ground state is in some doubt; see the notes after the results.", "values": {"unscreened_plasma_energy_of_free_electrons_eV": 5.02, "least_unscreened_plasma_energy_over_polarisations_eV": 4.66, "polarisation_of_plasmon_and_onset": "along c", "lowest_plasmon_eV": null, "interband_onset_eV": null, "reflectance_percent": {"450 nm": 57, "550 nm": 59, "633 nm": 61, "650 nm": 61}, "permittivity_at_633_nm": {"ε1": -6.0, "ε2": 23}, "interband_ε2": {"0.5 eV": 57, "0.75 eV": 36, "1 eV": 24, "1.25 eV": 21, "1.5 eV": 25, "2 eV": 22, "3 eV": 11, "5 eV": 5.4}, "plasmonic_quality_−ε1/ε2_at_633_nm": 0.26, "colour_CIELAB": {"L*": 81, "a*": 0, "b*": 3, "C*": 3}, "sunlight_absorbed_by_an_opaque_piece_percent": 38, "daylight_through_a_10_nm_film_percent": 23, "width_of_hyperbolic_range_eV": 0.0, "absorption_of_a_small_sphere_in_water_um2_per_um3": {"400 to 700 nm": 17, "700 to 1350 nm": 5.4}, "mean_interband_ε2_from_800_to_2500_nm": 30}, "structure": {"cell": {"a": 4.001, "c": 21.828}, "sites": [["Mn", "2a", 0, 0, 0], ["Pd", "2b", 0, 0, 0.5], ["Pd", "4d", 0, 0.5, 0.25], ["Pd", "8g", 0, 0.5, 0.0878], ["Sb", "4e", 0, 0, 0.3331]], "relaxed_in": "r²SCAN", "starting_structure": "a calculated one from the Alexandria database"}, "ground_state": {"method": "r²SCAN", "program": "dft", "energy_above_hull_meV_per_atom": 52, "magnetic_order": "ferromagnetic", "kind_of_order_is_decided_in_this_method": false}, "notes_on_the_results": {"notes": ["The free electrons' plasma energy is 5.02 eV (4.7 across c and 5.7 along c). The plasmon is given for light polarised along c, where the crystal conducts best. That polarisation's ε₁ first rises through zero at 8.70 eV, but with an ε₂ of 2.3 that is too damped to count as a plasmon. With such a loss a zero counts only if its width is under a fifth of its energy, and this one's width is 3.87 eV. That polarisation has no plasmon up to 24 eV.", "For light polarised along c, the ε₂ of the transitions between bands is already over 1 at 0.3 eV, the lowest energy that is looked at, so no onset is given.", "At 633 nm, depending on the polarisation, it reflects 58% across c and 66% along c, a contrast of 8 points.", "The absorption of a small sphere of it in water has no strong, clear peak between 0.5 and 5 eV, but rises to 85 μm² per μm³ by 5 eV. The sphere's plasmon needs ε₁ near −3.5 and a small ε₂.", "From 7.73 eV to 8 eV, the highest that is looked at, ε₁ is negative for one polarisation and positive for another, and that is the widest of several such stretches. But to count as hyperbolic it has to be larger in size than ε₂ in both, and no such range is 0.05 eV wide. Within that stretch it comes nearest at 7.99 eV, where ε is 0.29 + 2.7i across c and −0.52 + 2.5i along c.", "The remaining notes are on the crystal's structure and ground state.", "The magnetic order is undecided, since the lowest states are too close to rank with confidence."]}, "run_times": {"this_property": ["r²SCAN single point with independent-particle optics (10 atoms, 576 k-points, 181 bands, k·p interpolation between the k-points, spin-polarised): 84 s on 16 vCPUs (AMD EPYC)."]}}